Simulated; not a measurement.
{"formula": "Al5As2PSe3", "space_group": "Pmm2", "property": "orbital make-up of the electronic states", "method": {"name": "r²SCAN, with Löwdin's projections of the states", "program": "our DFT code", "known_error": "In our tests on 61 crystals, our DFT code and VASP agreed within 0.05 eV on a centre and 1 point on a share nine times in ten, but another choice of orbitals often changes a share by 10 to 60% of itself, and typically moves a centre by 0.1 eV, or by 0.3 for an early metal's d and 0.7 for a metal's p."}, "notes": ["Our DFT code projects the states on free atoms' orbitals, made orthogonal by Löwdin's method, and our own script averages over energy, so counts and shares are approximate.", "A shell's centre is the mean energy of the middle 80% of its filled states, over all its element's atoms, and its marks are the means around their 10% and 90% points. Its count includes its share of the bonds, so a formally empty shell has one too.", "Energies are from the valence-band top, and states are counted down to −17 eV. A shell may have gaps between its marks, so its centre is a mean and needn't be a level. Weight in a distant band can pull a mark far out, and the centre too.", "The shares of the highest filled and the lowest empty state are means over any states that are degenerate with them. Those within 0.3 eV can differ, since a flatter band nearby can outweigh that state.", "The rest of the states lies in shells that aren't named, such as most elements' outer s, or in no orbital, as between the atoms.", "These states are calculated without spin–orbit coupling, which would split Se 4p.", "The remaining notes are on the crystal's structure and ground state.", "The gap in r²SCAN is typically 20 to 30% too narrow, by our tests."], "values": {"filled_shells": {"Al 3p": {"electrons_per_atom": 1.7, "centre_eV": null, "lower_mark_eV": null, "upper_mark_eV": -1.8}, "As 4s": {"electrons_per_atom": 1.4, "centre_eV": -11.24, "lower_mark_eV": -11.9, "upper_mark_eV": -7.9}, "As 4p": {"electrons_per_atom": 3.9, "centre_eV": -2.99, "lower_mark_eV": -5.8, "upper_mark_eV": -1.3}, "P 3p": {"electrons_per_atom": 4.0, "centre_eV": -3.37, "lower_mark_eV": -5.9, "upper_mark_eV": -1.5}, "Se 4p": {"electrons_per_atom": 4.6, "centre_eV": -2.92, "lower_mark_eV": -5.7, "upper_mark_eV": -1.0}}, "shares_within_0.3_eV_of_the_valence_band_top_percent": {"Se 4p": 92, "Al 3p": 4, "As 4p": 1, "the rest": 2}, "shares_within_0.3_eV_of_the_conduction_band_bottom_percent": {"Al 3p": 59, "As 4s": 12, "Se 4p": 5, "As 4p": 2, "P 3p": 1, "the rest": 22}, "shares_of_the_highest_filled_state_percent": {"Se 4p": 95, "Al 3p": 3, "the rest": 2}, "shares_of_the_lowest_empty_state_percent": {"Al 3p": 60, "As 4s": 18, "Se 4p": 6, "As 4p": 1, "the rest": 15}}, "structure": {"cell": {"a": 3.923, "b": 11.793, "c": 5.609}, "sites": [["Al", "1a", 0, 0, 0], ["Al", "2g", 0, 0.3412, 0.0043], ["Al", "2h", 0.5, 0.1637, 0.5115], ["As", "2g", 0, 0.1695, 0.2539], ["P", "1c", 0.5, 0, 0.7572], ["Se", "1b", 0, 0.5, 0.2478], ["Se", "2h", 0.5, 0.3379, 0.7401]], "relaxed_in": "r²SCAN", "starting_structure": "a calculated one, made by putting other elements into a structure from the Materials Project or the Crystallography Open Database and relaxing it with the learned potential PET-OMat"}, "ground_state": {"method": "r²SCAN", "program": "our DFT code", "energy_above_hull_meV_per_atom": 6, "magnetic_order": "none"}, "notes_on_the_results": {"notes": ["Part of Al 3p lies far down, among the s bands, which pull its lower mark down to −12.5 eV, and can pull its centre too, which comes out at −5.32 eV, so neither is given as a value."]}, "run_times": {"this_property": ["Our DFT code, r²SCAN single point with density of states (11 atoms, 105 k-points, 700-point k-mesh for the density of states): 29 s on 16 vCPUs (AMD EPYC)."]}}